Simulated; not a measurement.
{"formula": "ZnGeAsP", "space_group": "R3m", "property": "a calculation that gave no result", "of": {"calculation": "the study of a defect", "settings": {"put": "vacancy", "on": "As", "light": true}}, "method": {"name": "the study of a defect, for the crystal as relaxed in r²SCAN", "program": "dft"}, "caution": "The crystal's structure or ground state is in some doubt; see the notes after the results.", "structure": {"cell": {"a": 3.927, "c": 19.224}, "sites": [["Zn", "3a", 0, 0, 0], ["Ge", "3a", 0, 0, 0.4774], ["As", "3a", 0, 0, 0.8661], ["P", "3a", 0, 0, 0.3593]], "relaxed_in": "r²SCAN", "starting_structure": "a calculated one from the Alexandria database"}, "ground_state": {"method": "r²SCAN", "program": "dft", "energy_above_hull_meV_per_atom": 48, "magnetic_order": "none"}, "notes_on_the_results": {"notes": ["The crystal has no gap in HSE06, so its defects have no levels.", "The remaining notes are on the crystal's structure and ground state.", "Another structure of this formula, one from the Materials Project in space group I2_12_12_1, lies 41 meV per atom below the crystal.", "The ground state's bands, in r²SCAN, touch or overlap only slightly, and that functional can close a real gap."]}, "run_times": {"this_calculation": ["r²SCAN single point, 2 runs (4 atoms): 4 s (108 k-points) and 26 s (2,916 k-points) on 4 vCPUs (Intel Xeon).", "HSE06 single point with band energies (4 atoms, 196 k-points, bands at 2 k-points): 57 s on 16 vCPUs (Intel Xeon).", "Together these used 17 vCPU-minutes."]}}